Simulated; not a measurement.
{"formula": "KSr4(BO3)3", "space_group": "Ama2", "property": "refractive index and optical absorption", "method": {"name": "r²SCAN by independent particles, moved to HSE06's gap, without excitons, local fields, phonons or spin–orbit coupling", "program": "dft", "known_error": "In our tests on 54 crystals with direct gaps over 1.2 eV, it missed the refractive index measured below the gap by 3% on average, while Abbe numbers were about a quarter too high, and absorption near the edge was often only half the measured."}, "notes": ["The remaining notes are on the crystal's structure and ground state.", "The gap in r²SCAN is typically 20 to 30% too narrow, by our tests."], "structure": {"cell": {"a": 11.033, "b": 11.971, "c": 6.89}, "sites": [["K", "4b", 0.25, 0.0832, 0.0024], ["Sr", "4a", 0, 0, 0.4566], ["Sr", "4b", 0.25, 0.3544, 0.2362], ["Sr", "8c", 0.0298, 0.2851, 0.6031], ["B", "4a", 0, 0, 0.8867], ["B", "4b", 0.25, 0.1246, 0.43], ["B", "4b", 0.25, 0.3296, 0.8153], ["O", "4a", 0, 0, 0.0858], ["O", "4b", 0.25, 0.0454, 0.5723], ["O", "4b", 0.25, 0.3541, 0.6206], ["O", "8c", 0.0257, 0.4022, 0.2865], ["O", "8c", 0.1419, 0.1659, 0.3501], ["O", "8c", 0.1419, 0.3132, 0.916]], "relaxed_in": "r²SCAN", "starting_structure": "a measured one from the Crystallography Open Database"}, "values": {"refractive_index_at_long_wavelengths": 1.69, "electronic_permittivity": 2.86, "refractive_index_at_589_nm": 1.71, "refractive_index_at_589_nm_by_polarisation": {"along a": 1.7, "along b": 1.7, "along c": 1.73}, "birefringence_at_long_wavelengths": 0.028, "birefringence_at_589_nm": 0.029, "abbe_number": 63, "onset_of_direct_absorption_at_1_per_μm_eV": 6.8, "onset_above_band_gap_eV": 0.8, "onset_of_direct_absorption_at_10_per_μm_eV": 7.72, "direct_absorption_at_589_nm_per_μm": 0, "efficiency_of_an_ideal_solar_cell_0.5_μm_thick_by_direct_absorption_percent": 0.0}, "ground_state": {"method": "r²SCAN", "program": "dft", "energy_above_hull_meV_per_atom": 0, "magnetic_order": "none"}, "notes_on_the_results": {"notes": ["Every transition is moved up by 1.03 eV, which makes the least direct gap 6.01 eV, as in HSE06. That is also its band gap, to within 0.02 eV.", "The transition across r²SCAN's least direct gap, at Γ, is weak: its Kane energy 2|p|²/m is 0.10 eV, as a mean over polarisations (0.30 along a, 0.00 along b and 0.00 along c). The first transition at that point whose mean Kane energy is 1 eV or more lies 0.93 eV higher.", "Direct absorption that is under 1 per μm, but can still matter in a thick piece, begins at the least direct gap of 6.01 eV.", "Some polarisation reaches 1 per μm at 6.41 eV, and at 6.98 eV all of them do, a spread of 0.57 eV. By axis, it is first reached at 6.41 eV along a, 6.98 eV along b and 6.95 eV along c.", "Up to 13 eV, the mean ε₂, smoothed, has a peak of 4.0 at 10.2 eV.", "The onsets share the error of HSE06's gap. In our tests on crystals other than halides to which it gave 4 to 6 eV, HSE06 missed 14 measured band gaps by 0.4 eV on average, nearly always too narrow, and 28 edges of absorption by as much, either way."]}, "run_times": {"this_property": ["HSE06 single point with band energies (34 atoms, 18 k-points, bands at 4 k-points): 58 s on 16 vCPUs (AMD EPYC).", "r²SCAN single point with independent-particle optics, 2 runs (34 atoms, 48 k-points): 75 s (1 k-point for the optics, 103 empty bands) and 23 min (139 empty bands) on 4 vCPUs (AMD EPYC).", "Together these used 1.9 vCPU-hours."]}}